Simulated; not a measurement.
{"formula": "NiRe2O8", "space_group": "C2/m", "property": "Bader charges", "method": {"name": "r²SCAN+U+rVV10 (U = 2.4 eV on Ni), with Bader's analysis of the density", "program": "our DFT code", "known_error": "In our tests on over 100 crystals, our DFT code's and VASP's mean charges of an element differed by 0.01 e in the median, and by about 0.3 e at most, in perchlorates, where our DFT code's match a calculation with all the electrons."}, "notes": ["Sites are numbered by element in the order of the structure's list, and are given only where an element's atoms differ by 0.05 e or more.", "A Bader charge is not an oxidation state: in a salt it's usually smaller, and in an alloy it also counts how the atoms share the space.", "Our own script averages the atoms' charges, and gives any maximum of the density on a bond between two like atoms of a non-metal or metalloid to those atoms.", "The values leave out spin–orbit coupling.", "The remaining notes are on the crystal's structure and ground state.", "In our tests on oxides of divalent Mn or Ni, the gap in r²SCAN with a U was mostly too narrow, by up to 1.8 eV.", "r²SCAN+U+rVV10 can choose the wrong magnetic order, or give one to a crystal that really has none."], "caution": "The crystal's structure or ground state is in some doubt; see the notes after the results.", "structure": {"cell": {"a": 9.624, "b": 5.747, "c": 5.658, "beta": 91.65}, "sites": [["Ni", "2a", 0, 0, 0], ["Re", "4i", 0.3277, 0, 0.294], ["O", "4i", 0.1483, 0, 0.2579], ["O", "4i", 0.3623, 0, 0.5924], ["O", "8j", 0.1069, 0.2506, 0.8335]], "relaxed_in": "r²SCAN+U+rVV10 (U = 2.4 eV on Ni)", "starting_structure": "a calculated one from the Materials Project"}, "values": {"mean_charges_e": {"Ni": 1.51, "Re": 2.97, "O": -0.93}, "charges_of_unlike_sites_e": {"O1": -0.94, "O2": -0.87, "O3": -0.96}, "mean_basin_volumes_Å3": {"Ni": 8.5, "Re": 11.2, "O": 15.6}}, "ground_state": {"method": "r²SCAN+U+rVV10", "program": "our DFT code", "energy_above_hull_meV_per_atom": 0, "magnetic_order": "ferromagnetic", "kind_of_order_is_decided_in_this_method": false}, "notes_on_the_results": {"notes": ["The remaining notes are on the crystal's structure and ground state.", "The crystal's relaxation began in space group P-3 with 11 atoms in the primitive cell, and didn't keep that symmetry.", "The magnetic order is undecided, since an order that lay near or below parallel spins in rougher runs has no final run on this structure."]}, "run_times": {"this_property": ["Our DFT code, r²SCAN+U+rVV10 single point with Bader charges (44 atoms, 96 k-points, spin-polarised): 3.6 min on 16 vCPUs (AMD EPYC)."]}}